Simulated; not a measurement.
{"series": "H between the atoms in Si, at each charge, as a scatterer of heat", "what_changes": "the charge", "about": "These values are gathered from the members' own records, and the series may have further members that aren't given here. A pair of members is compared in the methods that have both. The methods disagree on it if two put it in opposite orders, each by more than any stated margin, and it's otherwise too close to tell if one is within that margin. Signs are counted likewise. A percentage is null where the mean size is within the margin. Agreement between methods doesn't show that they're right.", "quantities": [{"quantity": "the thermal resistivity that 1e20 defects per cm³ add at 300 K, in m K/kW", "methods_and_checks": ["Each value is from VASP's force constants in that method, our T-matrix for one defect, and phono3py's Boltzmann equation, with our own sum over the three lowest branches. HSE06 and PBEsol take part of their force constants from r²SCAN, so the three aren't independent. Scattering by free carriers is left out, and for dopants that give them the measured added resistivity is typically four times r²SCAN's. For other impurities r²SCAN's is typically off by a factor of 1.6, either way. Both missed our pass mark of 1.5. Defects nearly always lower the conductivity, so the tally of signs says little here."], "members": [{"member": "a charge of +1", "note": "It's rough in r²SCAN, for a reason that its own record gives.", "r²SCAN": 2.06}, {"member": "a charge of −1", "r²SCAN": 2.14, "HSE06": 2.14, "PBEsol": 2.67}]}, {"quantity": "the fall in the conductivity, as a mean over directions, at 300 K with 1e20 defects per cm³, in per cent", "methods_and_checks": ["Each value is from VASP's force constants in that method, our T-matrix for one defect, and phono3py's Boltzmann equation, with our own sum over the three lowest branches. HSE06 and PBEsol take part of their force constants from r²SCAN, so the three aren't independent. Scattering by free carriers is left out, and for dopants that give them the measured added resistivity is typically four times r²SCAN's. For other impurities r²SCAN's is typically off by a factor of 1.6, either way. Both missed our pass mark of 1.5. Defects nearly always lower the conductivity, so the tally of signs says little here."], "members": [{"member": "a charge of +1", "note": "It's rough in r²SCAN, for a reason that its own record gives.", "r²SCAN": 24.6}, {"member": "a charge of −1", "r²SCAN": 25.3, "HSE06": 26.4, "PBEsol": 25.4}]}]}